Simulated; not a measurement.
{"formula": "AcMgAgP2", "space_group": "P3m1", "property": "effective masses", "method": {"name": "r²SCAN without spin–orbit coupling or phonons, as the bare bands' conductivity masses, averaged over each edge's carriers at 300 K", "program": "The DFT code and BoltzTraP2 26.3.1", "known_error": "In our tests against HSE06 with spin–orbit coupling, r²SCAN's mean masses were 8% off for the electrons of 12 semiconductors and 13% off for the holes of nine, which were mostly too light."}, "notes": ["A carrier's mass is the harmonic mean over directions.", "The distance to the next band is the least at one k-point, among the states within 0.1 eV of the edge.", "Spin–orbit coupling on its heavy atoms can change the masses markedly.", "Spin–orbit coupling splits a degenerate valence top, and can make the holes' density-of-states mass lighter."], "structure": {"cell": {"a": 4.348, "c": 7.166}, "sites": [["Ac", "1a", 0, 0, 0], ["Mg", "1b", "1/3", "2/3", 0.4037], ["Ag", "1c", "2/3", "1/3", 0.6499], ["P", "1b", "1/3", "2/3", 0.7619], ["P", "1c", "2/3", "1/3", 0.2733]], "relaxed_in": "r²SCAN", "starting_structure": "a calculated one, made by putting other elements into a structure from the Materials Project or the Crystallography Open Database and relaxing it with the learned potential PET-OMat"}, "values": {"electron_mass_mₑ": 0.62, "electron_masses_by_direction_mₑ": {"in the ab plane": 0.51, "along c": 1.1}, "electron_density_of_states_mass_mₑ": 1.6, "effective_density_of_conduction_states_at_300_K_per_cm3": 5.2e+19, "conduction_bottom_at": "L", "distance_to_the_next_conduction_band_eV": 1.34, "hole_mass_mₑ": 0.48, "hole_masses_by_direction_mₑ": {"in the ab plane": 0.4, "along c": 0.84}, "hole_density_of_states_mass_mₑ": 0.93, "effective_density_of_valence_states_at_300_K_per_cm3": 2.2e+19, "valence_top_at": "Γ", "distance_to_the_next_valence_band_eV": 0.0}, "ground_state": {"method": "r²SCAN", "program": "dft", "energy_above_hull_meV_per_atom": 0, "magnetic_order": "none"}, "notes_on_the_results": {"notes": ["Two bands meet at the valence top, to within 5 meV.", "The remaining notes are on the crystal's structure and ground state.", "At its size, the gap in r²SCAN is typically 20 to 40% too narrow, by our tests, and can be under half the real one."]}, "run_times": {"this_property": ["r²SCAN single point with band energies, 7 runs (5 atoms, 108 k-points): from 8 s (bands at 1 k-point) to 68 s (bands at 320 k-points) on 4 vCPUs (Intel Xeon), summing to 4.7 min.", "BoltzTraP2, band interpolation and Boltzmann transport (5 atoms, 4 bands, 798 irreducible k-points): 31 s on 4 vCPUs (AMD EPYC).", "Together these used 21 vCPU-minutes."]}}